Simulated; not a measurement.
{"formula": "MgRhGa2", "space_group": "P2_1/c", "property": "electric field gradients and quadrupole couplings", "method": {"name": "r²SCAN", "program": "dft", "known_error": "In our tests on 74 crystals, 83 quadrupole couplings of various elements lay typically 10% from the measured ones, and within 25% four times in five, though small ones can be far off."}, "notes": ["The gradients are for atoms at rest. Vzz is the tensor's principal value of largest size. A coupling is the size of eQVzz/h, for the isotope's tabulated quadrupole moment Q (Stone, IAEA, INDC(NDS)-0833, 2021). A site's number counts its element's sites in the structure's order."], "caution": "Some of these results are doubtful; see the notes after them.", "structure": {"cell": {"a": 5.202, "b": 7.426, "c": 8.172, "beta": 124.58}, "sites": [["Mg", "4e", 0.1912, 0.0469, 0.3038], ["Rh", "4e", 0.287, 0.1018, 0.6923], ["Ga", "4e", 0.22, 0.7275, 0.0836], ["Ga", "4e", 0.3731, 0.1347, 0.0314]], "relaxed_in": "r²SCAN", "starting_structure": "a guess, made by putting other elements into another crystal's structure, and relaxing or resizing it with learned potentials"}, "values": {"sites": {"Mg": {"Vzz_1e21_V_per_m2": -1.16, "asymmetry": 0.26, "isotope": "25Mg", "quadrupole_coupling_size_MHz": 5.56, "highest_NQR_line_MHz": 1.65}, "Rh": {"Vzz_1e21_V_per_m2": -2.11, "asymmetry": 0.73}, "Ga1": {"Vzz_1e21_V_per_m2": -12.8, "asymmetry": 0.96, "Vzz_axis": "towards a neighbouring Rh", "isotope": "69Ga", "quadrupole_coupling_size_MHz": 53.0, "highest_NQR_line_MHz": 30.3}, "Ga2": {"Vzz_1e21_V_per_m2": 12.4, "asymmetry": 0.29, "Vzz_axis": "at 87° to its shortest bond (to Rh)", "isotope": "69Ga", "quadrupole_coupling_size_MHz": 51.4, "highest_NQR_line_MHz": 26.1}}}, "ground_state": {"method": "r²SCAN", "program": "dft", "energy_above_hull_meV_per_atom": 0, "magnetic_order": "none"}, "notes_on_the_results": {"notes": ["By Löwdin's projections, Ga1's p orbital along the axis of Vzz holds 0.92 electrons, and the two across it 0.75 each on average; Ga2's p orbital along the axis of Vzz holds 0.71 electrons, and the two across it 0.89 each on average. These counts move charge from anions to cations, so they compare only between sites with like neighbours, and to about 0.03 electron. In our tests an imbalance of under 0.2 electron followed the gradient poorly.", "At Mg and Rh, a coarser mesh of k-points may change the gradient by up to a quarter, or by 0.04 × 10²¹ V/m² where it is small.", "Where the asymmetry is near 1, Vzz's sign and axis say little.", "The remaining notes are on the crystal's structure and ground state.", "Learned potentials relaxed some other structures of this formula and put them higher, and DFT didn't calculate them, so one may still be lower."]}, "run_times": {"this_property": ["r²SCAN single point with electric field gradients, 2 runs (16 atoms): 17 s (360 k-points) and 30 s (720 k-points) on 16 vCPUs (AMD EPYC).", "r²SCAN single point (16 atoms, 360 k-points): 27 s on 16 vCPUs (AMD EPYC).", "Together these used 20 vCPU-minutes."]}}